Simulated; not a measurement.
{"fragment": "Mo(NO)", "formula": "MoNO", "face": "Mo(321)", "about": "Part of a network of reactions for the thermal atomic layer deposition of Mo on itself. The slab was cut from the crystal at rev-vdW-DF2's lattice (a = 3.149 Å), and is 8.2 Å thick, with its lowest 45% of atoms held. It has narrow (110) terraces, between close-packed steps. In rev-vdW-DF2's tests of this slab with Cl, CO and an adatom, a finer k-mesh than the energies' moved an energy of adsorption by up to 0.02 eV (0.9%), a wider cell (where the site was the same) by 0.010 eV (0.5%), and more held layers by 0.007 eV (0.4%), where the percentages are of those energies' mean size.", "method": "Plane-wave PAW DFT. rev-vdW-DF2 made the structures and vibrations, from starts that learned potentials proposed, and r²SCAN+rVV10, optB88-vdW and RPBE are single points on those structures. optB88-vdW is close kin to rev-vdW-DF2, so their agreement shows little, and RPBE has no dispersion, so it binds large fragments too weakly. A star marks what is adsorbed. Each fragment is alone in its cell on a clean face, where a film that grows is crowded and rough. Energies are electronic, with no zero-point energy unless they say so. The slab is Mo66, with its lowest 30 atoms held, in a cell of 1.11 nm² by 25 Å, with a dipole correction. Its k-mesh is 2×2 shifted for structures and 3×3 for energies, which are extrapolated from a Gaussian smearing of 0.2 eV. Each energy had a search for lower electronic states. rev-vdW-DF2's also tested for a magnet, and the other methods have spin only where it found one. Free molecules and solids were relaxed in rev-vdW-DF2 too, in cells and meshes of their own, and each method has one cutoff for them and the slab. Atoms count as bonded within 1.22 times the sum of their covalent radii plus 0.1 Å, and hollows of different stacking aren't told apart. Wavenumbers are with the slab held still, so by the reduced mass the stretch of a bond to one of its atoms is too low, by up to about half where that atom is much the lighter.", "search": "The learned potential PET-MAD relaxed 112 starts, which were made by docking it at random sites. It then tried 64 changes to the lowest. Another learned potential relaxed 144 more starts. DFT relaxed 5 of the proposed structures.", "known_errors": ["Against 9 binding energies of H, O and small molecules on Ru, Rh and Ir, derived from measurements, the mean absolute error was 0.33 eV (29% of the mean size) in rev-vdW-DF2, 0.49 (43%) in r²SCAN+rVV10, 0.33 (29%) in optB88-vdW and 0.29 (25%) in RPBE. In rev-vdW-DF2, all of them were too strong. RPBE's error is mostly that of NH₃ and two alkanes, which it binds too weakly or not at all. In rev-vdW-DF2, 7 differences between them of over 0.2 eV (0.61 on average) were 25% off, and 100% had the right sign. So rev-vdW-DF2 missed our pass mark (0.2 eV and 25%, with differences under 50% off and 85% right in sign). Trends between faces are barely tested. No measured case had a halogen, a precursor or a large ligand, or was on Mo or a compound.", "In all 26 whole reactions that were checked against tabulated enthalpies (of metal halides, carbonyls and RuO₄), all four methods put the way from the gaseous precursor to the film too far uphill, by a mean 1.6 to 1.9 eV a molecule (47% to 57% of the mean size). Their spread doesn't show this error, and how it's shared among the steps is unknown.", "A random 75 early fragments were searched again, about three times as hard and from another seed. In rev-vdW-DF2 that found a state over 0.1 eV lower (3% of a mean formation energy) in 6 of them, by at most 0.8 eV. The larger ones among them had had about 50 to 65 starts on PET-MAD, where later ones have 112."], "first_starts_that_became_something_else_on_PET-MAD": {"MoN* + O*": 45}, "formation_energy_eV": {"reaction": "Mo(solid) + NH3(g) + H2O(g) → Mo(NO)* + 2.5 H2(g)", "rev-vdW-DF2": 0.88, "r²SCAN+rVV10": 1.06, "optB88-vdW": 0.78, "RPBE": 1.59, "range": "0.81 eV, 75% of their mean size (0.28 eV without RPBE)", "signs": "agree"}, "in_rev-vdW-DF2": {"bonded": "Mo to 6 Mo; N to 3 Mo; O to 1 Mo", "bonds_to_the_slab_Å": {"Mo1–Mo(s)": [2.44, 2.48, 2.78, 2.92, 3.06, 3.13], "N2–Mo(s)": [2.05, 2.1, 2.13], "O3–Mo(s)": [2.16]}, "own_bonds_Å": {"Mo1–O3": 2.15, "N2–O3": 1.47}, "bader_charge_e": -1.19, "bader_charges_e": {"Mo1": 0.25, "N2": -0.73, "O3": -0.7}, "work_function_eV": {"clean": 4.45, "with_it": 4.53}, "d_band_centre_of_the_bonded_atoms_when_clean_eV": -0.18, "largest_move_of_a_slab_atom_Å": 0.19, "wavenumbers_cm-1": "107 118 204 216 265 336 436 462 561", "poses_and_their_eV_above_it_on_the_structures_mesh": [["Mo to 6 Mo; N to 3 Mo; O to 1 Mo", 0.0], ["Mo to 6 Mo; N to 2 Mo", 0.01], ["Mo to 6 Mo; N to 2 Mo; O to 1 Mo", 0.27], ["Mo to 6 Mo; N to 2 Mo; O to 2 Mo", 0.38]], "structure_Å": "Mo1 0.00 0.00 0.72; N2 1.10 2.98 1.03; O3 0.09 2.01 1.47; Mo(s) 1.02 -1.94 -1.42; Mo(s) -1.00 -0.01 -1.51; Mo(s) -0.07 2.42 -0.65; Mo(s) 1.98 0.41 -0.72; Mo(s) -2.94 -0.85 0.03; Mo(s) -0.99 -2.66 0.04; Mo(s) 0.87 4.86 0.11; Mo(s) 2.89 2.76 0.05"}, "doubts": ["Some of these results are doubtful; see the notes after them."], "notes_on_the_results": {"doubts": ["It has a ligand that touches its Mo only by another atom than the usual N, which is 3.20 Å away.", "In DFT 1 of its 5 starts didn't stay whole, and the lowest of those became MoN* + O*, so this minimum may be a high and short-lived one, whose energy is no guide to how strongly the face binds it."]}, "run_times": ["a search for a fragment's poses with the learned potential PET-MAD (69 atoms): 511 s on 16 vCPUs (AMD EPYC).", "relaxations with a learned potential, and not DFT (69 atoms): 20 s on one shared H100.", "rev-vdW-DF2 relaxation of a slab, 6 runs (66 to 69 atoms): 29 to 444 s each on 16 vCPUs (AMD EPYC, Intel Xeon).", "rev-vdW-DF2 single point on a slab, with a search for lower electronic states, 4 runs (66 to 69 atoms): 16 to 1,205 s each on 16 vCPUs (AMD EPYC).", "r²SCAN+rVV10 single point on a slab, with a search for lower electronic states, 2 runs (66 to 69 atoms): 117 to 150 s each on 16 vCPUs (AMD EPYC).", "optB88-vdW single point on a slab, with a search for lower electronic states, 2 runs (66 to 69 atoms): 36 to 120 s each on 16 vCPUs (AMD EPYC, Intel Xeon).", "RPBE single point on a slab, with a search for lower electronic states, 2 runs (66 to 69 atoms): 34 to 48 s each on 16 vCPUs (AMD EPYC).", "rev-vdW-DF2 force constants of an adsorbate by finite differences in the DFT code (69 atoms): 301 s on 16 vCPUs (AMD EPYC)."]}